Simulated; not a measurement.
{"formula": "V4FeIr5", "space_group": "P4/mmm", "property": "electric field gradients and quadrupole couplings", "method": {"name": "r²SCAN", "program": "dft", "known_error": "These runs use the DFT code's usual PAW data, as the ground state did."}, "notes": ["The gradients are for atoms at rest. Vzz is the tensor's principal value of largest size. A coupling is the size of eQVzz/h, for the isotope's tabulated quadrupole moment Q (Stone, IAEA, INDC(NDS)-0833, 2021). A site's number counts its element's sites in the structure's order.", "Spin–orbit coupling is left out, which can move the gradients at and beside Ir. In our tests it moved some heavy elements' by next to nothing, and Bi's in Bi₂Se₃ by over half.", "The gradients are those of the magnetic state, whose order, uneven filling of the orbitals or slight distortion can give a site a gradient or an asymmetry that the structure's symmetry forbids. Where it makes a site's atoms differ, the largest is given. An NQR line leaves out the hyperfine field of that order, which would split it.", "The remaining notes are on the crystal's structure and ground state.", "r²SCAN puts the magnetic metals Cr, Fe and Co too low in energy beside many of their compounds, so one that has been made can seem unstable, most of all where that element is among its competing phases.", "r²SCAN can give a metal moments that are too large, or that the real one lacks, and can choose the wrong order."], "caution": "Some of these results are doubtful; see the notes after them.", "structure": {"cell": {"a": 2.764, "c": 17.91}, "sites": [["V", "2g", 0, 0, 0.1972], ["V", "2g", 0, 0, 0.3992], ["Fe", "1a", 0, 0, 0], ["Ir", "1d", 0.5, 0.5, 0.5], ["Ir", "2h", 0.5, 0.5, 0.0982], ["Ir", "2h", 0.5, 0.5, 0.2985]], "relaxed_in": "r²SCAN", "starting_structure": "a calculated one from the Alexandria database"}, "values": {"sites": {"V1": {"Vzz_1e21_V_per_m2": 0.61, "asymmetry": 0.36, "isotope": "51V", "quadrupole_coupling_size_MHz": 0.773, "highest_NQR_line_MHz": 0.163}, "V2": {"Vzz_1e21_V_per_m2": 0.82, "asymmetry": 0.28, "isotope": "51V", "quadrupole_coupling_size_MHz": 1.04, "highest_NQR_line_MHz": 0.22}, "Fe": {"Vzz_1e21_V_per_m2": -0.58, "asymmetry": 0.9}, "Ir1": {"Vzz_1e21_V_per_m2": 10.7, "asymmetry": 0.02, "Vzz_axis": "along c", "isotope": "191Ir", "quadrupole_coupling_size_MHz": 212, "highest_NQR_line_MHz": 106}, "Ir2": {"Vzz_1e21_V_per_m2": 10.9, "asymmetry": 0.15, "Vzz_axis": "along c", "isotope": "191Ir", "quadrupole_coupling_size_MHz": 215, "highest_NQR_line_MHz": 108}, "Ir3": {"Vzz_1e21_V_per_m2": 11.2, "asymmetry": 0.03, "Vzz_axis": "along c", "isotope": "191Ir", "quadrupole_coupling_size_MHz": 222, "highest_NQR_line_MHz": 111}}}, "ground_state": {"method": "r²SCAN", "program": "dft", "energy_above_hull_meV_per_atom": 58, "magnetic_order": "antiferromagnetic"}, "notes_on_the_results": {"notes": ["By Löwdin's projections in the DFT code, Ir1's d orbitals hold 7.95 electrons, and dxy + dx²−y² − (dxz + dyz)/2 − dz² is −0.03, with z along the axis of Vzz; Ir2's d orbitals hold 8.02 electrons, and dxy + dx²−y² − (dxz + dyz)/2 − dz² is −0.07, with z along the axis of Vzz; Ir3's d orbitals hold 7.95 electrons, and dxy + dx²−y² − (dxz + dyz)/2 − dz² is −0.04, with z along the axis of Vzz. These counts move charge from anions to cations, so they compare only between sites with like neighbours, and to about 0.03 electron. A positive imbalance makes Vzz more positive, but uneven p orbitals, which aren't counted, often outweigh it.", "The gradient at Ir1, Ir2 and Ir3 is less sure than the known error says.", "At V1, V2 and Fe, a coarser mesh of k-points may change the gradient by up to a quarter, or by 0.04 × 10²¹ V/m² where it is small.", "Where the asymmetry is near 1, Vzz's sign and axis say little.", "The remaining notes are on the crystal's structure and ground state.", "In its magnetic order, a distortion shifts atoms by up to 0.03 Å, which is averaged out in the structure that is given."]}, "run_times": {"this_property": ["r²SCAN single point with electric field gradients (40 atoms, 180 k-points, spin-polarised): 3.3 min on 16 vCPUs (Intel Xeon).", "r²SCAN single point with electric field gradients on a coarser k-mesh as a check (40 atoms, 112 k-points, spin-polarised): 8.0 min on 16 vCPUs (Intel Xeon).", "r²SCAN single point (40 atoms, 200 k-points, spin-polarised): 4.5 min on 16 vCPUs (AMD EPYC).", "Together these used 4.2 vCPU-hours."]}}